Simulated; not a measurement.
{"formula": "Ag7SiF12", "space_group": "R-3", "property": "electric field gradients and quadrupole couplings", "method": {"name": "r²SCAN", "program": "dft", "known_error": "In our tests on 74 crystals, none a known magnet or with a U, 83 quadrupole couplings lay typically 10% from the measured ones, but small ones can be far off, and in four salts with nearly degenerate d orbitals Fe's Mössbauer splittings were mostly 1.6 to 3 times too large."}, "notes": ["The gradients are for atoms at rest. Vzz is the tensor's principal value of largest size. A site's number counts its element's sites in the structure's order.", "The gradients are those of the magnetic state, whose order, uneven filling of the orbitals or slight distortion can give a site a gradient or an asymmetry that the structure's symmetry forbids. Where it makes a site's atoms differ, the largest is given.", "The remaining notes are on the crystal's structure and ground state.", "Without a U, r²SCAN can turn an insulating oxide or halide with moments into a metal.", "r²SCAN can give a metal moments that are too large, or that the real one lacks, and can choose the wrong order."], "caution": "Some of these results are doubtful; see the notes after them.", "values": {"sites": {"Ag1": {"Vzz_1e21_V_per_m2": -5.1, "asymmetry": 0.0, "Vzz_axis": "along c"}, "Ag2": {"Vzz_1e21_V_per_m2": -6.37, "asymmetry": 0.72, "Vzz_axis": "towards a neighbouring F"}, "Si": {"Vzz_1e21_V_per_m2": -0.2, "asymmetry": 0.0}, "F1": {"Vzz_1e21_V_per_m2": 11.4, "asymmetry": 0.36}, "F2": {"Vzz_1e21_V_per_m2": 7.9, "asymmetry": 0.94}}}, "structure": {"cell": {"a": 12.475, "c": 6.453}, "sites": [["Ag", "3a", 0, 0, 0], ["Ag", "18f", -0.0059, 0.4235, 0.1749], ["Si", "3b", 0, 0, 0.5], ["F", "18f", 0.0149, 0.1169, 0.6545], ["F", "18f", 0.0611, 0.4373, 0.7884]], "relaxed_in": "r²SCAN", "starting_structure": "a calculated one from the Alexandria database"}, "ground_state": {"method": "r²SCAN", "program": "dft", "energy_above_hull_meV_per_atom": 69, "magnetic_order": "ferromagnetic", "kind_of_order_is_decided_in_this_method": false}, "notes_on_the_results": {"notes": ["By Löwdin's projections, Ag1's d orbitals hold 9.98 electrons, and dxy + dx²−y² − (dxz + dyz)/2 − dz² is +0.01, with z along the axis of Vzz; Ag2's d orbitals hold 9.83 electrons, and dxy + dx²−y² − (dxz + dyz)/2 − dz² is +0.10, with z along the axis of Vzz. These counts move charge from anions to cations, so they compare only between sites with like neighbours, and to about 0.03 electron. A positive imbalance makes Vzz more positive, but uneven p orbitals, which aren't counted, often outweigh it.", "At Si, F1 and F2, a coarser mesh of k-points may change the gradient by up to a quarter, or by 0.04 × 10²¹ V/m² where it is small.", "Where the asymmetry is near 1, Vzz's sign and axis say little.", "The remaining notes are on the crystal's structure and ground state.", "The magnetic order is undecided, since the lowest states are too close to rank with confidence.", "The ground state's Fermi level lies about 0.3 eV below a gap of about 1.0 eV, with 1 hole between them for every 20 atoms."]}, "run_times": {"this_property": ["r²SCAN single point with electric field gradients, 2 runs (20 atoms, spin-polarised): 49 s (320 k-points) and 1.7 min (625 k-points) on 16 vCPUs (AMD EPYC).", "r²SCAN single point (20 atoms, 320 k-points, spin-polarised): 62 s on 16 vCPUs (AMD EPYC).", "Together these used 57 vCPU-minutes."]}}